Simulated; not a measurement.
{"formula": "ScPd3Zn2", "space_group": "Cmmm", "property": "electric field gradients and quadrupole couplings", "method": {"name": "r²SCAN", "program": "our DFT code", "known_error": "In our tests on 74 crystals, 83 quadrupole couplings of various elements lay typically 10% from the measured ones, and within 25% four times in five, though small ones can be far off."}, "notes": ["The gradients are for atoms at rest. Vzz is the tensor's principal value of largest size. A coupling is the size of eQVzz/h, for the isotope's tabulated quadrupole moment Q (Stone, IAEA, INDC(NDS)-0833, 2021). A site's number counts its element's sites in the structure's order."], "caution": "Some of these results are doubtful; see the notes after them.", "values": {"sites": {"Sc": {"Vzz_1e21_V_per_m2": -1.31, "asymmetry": 0.17, "Vzz_axis": "along c", "isotope": "45Sc", "quadrupole_coupling_size_MHz": 6.97, "highest_NQR_line_MHz": 1.49}, "Pd1": {"Vzz_1e21_V_per_m2": -7.34, "asymmetry": 0.13, "isotope": "105Pd", "quadrupole_coupling_size_MHz": 117, "highest_NQR_line_MHz": 35.0}, "Pd2": {"Vzz_1e21_V_per_m2": 4.28, "asymmetry": 0.9, "isotope": "105Pd", "quadrupole_coupling_size_MHz": 68.4, "highest_NQR_line_MHz": 18.4}, "Zn": {"Vzz_1e21_V_per_m2": -1.38, "asymmetry": 0.76, "isotope": "67Zn", "quadrupole_coupling_size_MHz": 4.07, "highest_NQR_line_MHz": 1.12}}}, "structure": {"cell": {"a": 4.111, "b": 12.174, "c": 3.607}, "sites": [["Sc", "2a", 0, 0, 0], ["Pd", "2c", 0.5, 0, 0.5], ["Pd", "4j", 0, 0.1698, 0.5], ["Zn", "4i", 0, 0.3309, 0]], "relaxed_in": "r²SCAN", "starting_structure": "a calculated one, made by putting other elements into a structure from the Materials Project or the Crystallography Open Database and relaxing it with the learned potential PET-OMat"}, "ground_state": {"method": "r²SCAN", "program": "our DFT code", "energy_above_hull_meV_per_atom": 15, "magnetic_order": "none"}, "notes_on_the_results": {"notes": ["The gradient at Pd1 and Pd2 is what is left of large parts that cancel. In our repeats of gradients over 0.3 × 10²¹ V/m² that passed our other checks, our DFT code's and VASP's sizes differed by over a quarter at 3 of 36 sites of Pd and 12 of 55 of Pt.", "At Pd1, Pd2 and Zn, a coarser mesh of k-points may change the gradient by up to a quarter, or by 0.04 × 10²¹ V/m² where it is small.", "Where the asymmetry is near 1, Vzz's sign and axis say little."]}, "run_times": {"this_property": ["Our DFT code, r²SCAN single point with electric field gradients (6 atoms, 4,500 k-points): 20 s on 16 vCPUs (AMD EPYC).", "Our DFT code, r²SCAN single point with electric field gradients (6 atoms, 2,080 k-points): 36 s on 4 vCPUs (AMD EPYC).", "Together these used 7.7 vCPU-minutes."]}}